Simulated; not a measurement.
{"formula": "Li3BS3", "space_group": "Pnma", "property": "point defect", "of": {"defect": "Cl on S's site", "site": ["S", "8d", 0.078, 0.5939, 0.2417]}, "method": {"name": "HSE06 supercell at one k-point, with the atoms held where r²SCAN left them after a search in PBEsol, and corrected for its size", "program": "VASP 6.6.1, with our DFT code for the band gap and the permittivities, and pydefect 0.10.1 for the correction"}, "notes": ["Charges from +1 to −1 were calculated, in a supercell of 56 atoms whose images lie 10.2 Å apart. There, at one mean-value k-point, away from Γ, VASP relaxed twelve defect structures with PBEsol, and then, with r²SCAN, the best at each charge that the defect held. A relaxation stops, often at its first step in the second functional, once it is predicted to gain under 4 meV more in the first or 8 meV in the second, and that gain is counted. One that runs out of steps may have up to 50 meV left. The size correction (after Kumagai and Oba) uses a static permittivity of 5.4 to 7.3 by axis. Of two sites it is on the one that is lowest at a charge of +1, by 0.02 eV in PBEsol. Its other charges were started only there, and on another site its levels may differ.", "Only the nearest neighbours are listed, so longer bonds may be left out.", "The remaining notes are on the crystal's structure and ground state.", "The gap in r²SCAN is typically 20 to 30% too narrow, by our tests."], "caution": "Some of these results are doubtful; see the notes after them.", "values": {"host_band_gap_eV": 4.13, "stable_charges": [1, 0, -1], "transition_levels": [{"charges": "+1/0", "above_valence_band_eV": 3.08, "below_conduction_band_eV": 1.05}, {"charges": "0/-1", "above_valence_band_eV": 3.18, "below_conduction_band_eV": 0.95}]}, "structure": {"cell": {"a": 8.117, "b": 10.099, "c": 6.164}, "sites": [["Li", "4c", 0.0045, 0.25, 0.0479], ["Li", "8d", 0.17, 0.5095, 0.6039], ["B", "4c", 0.3809, 0.25, 0.8824], ["S", "4c", 0.2976, 0.25, 0.1584], ["S", "8d", 0.078, 0.5939, 0.2417]], "relaxed_in": "r²SCAN", "starting_structure": "a measured one from the Crystallography Open Database"}, "ground_state": {"method": "r²SCAN", "program": "our DFT code", "energy_above_hull_meV_per_atom": 0, "magnetic_order": "none"}, "notes_on_the_results": {"notes": ["VASP then ran HSE06 on three of the defect's structures and on the perfect cell, with the atoms held. Those are the states that were stable in r²SCAN or might become so, and the hybrid hasn't tested any other charge. The valence-band top is the perfect cell's highest level, moved by r²SCAN's step from its k-point to the true top, and the gap of 4.1 eV is HSE06's by our DFT code.", "As the Fermi level rises through the gap, the defect's charge goes from +1 to 0, then −1. (+1/0) lies 3.08 eV above the valence-band top and 1.05 eV below the conduction-band bottom. (0/−1) lies 3.18 eV above the valence-band top and 0.95 eV below the conduction-band bottom.", "Counting from the valence-band top, the study from r²SCAN's energies, in the same gap, has (+1/0) at 2.90 eV; (0/−1) at 3.27 eV.", "At a charge of +1, it has 1 B at 1.89 Å and 2 Li at 2.65 to 2.72 Å, where S had 1 B at 1.83 Å and 4 Li at 2.45 to 2.50 Å (of which 2 Li are now 2.79 to 2.84 Å away). At a charge of 0, with one unpaired electron and 63% of the atoms' spin on one B, it has 5 Li at 2.34 to 2.78 Å, where S had 1 B at 1.83 Å and 4 Li at 2.45 to 2.50 Å (of which 1 B is now 2.86 Å away), and lies 0.5 Å off the site, and one Li atom has moved 1.0 Å off its site. At a charge of −1, it has 5 Li at 2.29 to 2.65 Å, where S had 1 B at 1.83 Å and 4 Li at 2.45 to 2.50 Å (of which 1 B is now 3.01 Å away), and lies 0.7 Å off the site, and one Li atom has moved 1.3 Å off its site.", "The charge 0 is stable by only 0.05 eV, which is within this method's error, so it may not be stable at all. HSE06 often makes so wide a gap too narrow, by a few tenths of an eV or, in the widest, by over 2 eV, so levels may lie further from one edge or both than is given, and one just inside the true gap may be missed.", "The remaining notes are on the crystal's structure and ground state.", "Only estimates put some other structures of this formula higher, so one may still be lower. They rest partly on a stored DFT result in ABINIT's r²SCAN, shifted by a fit to the scale of our DFT code's r²SCAN, and partly on a structure that a learned potential relaxed, and DFT didn't."], "on_the_method": {"known_error": "Twenty donors' levels were 0.13 eV from measured ones on average, but the eight deeper than 0.1 eV were 0.3 off and the worst 1.2."}}, "run_times": {"this_property": ["Our DFT code, r²SCAN single point (28 atoms, 24 k-points): 9 s on 4 vCPUs (AMD EPYC).", "Our DFT code, HSE06 single point with band energies (28 atoms, 12 k-points, bands at 4 k-points): 93 s on 16 vCPUs (AMD EPYC).", "Our DFT code, r²SCAN single point with band energies (28 atoms, 54 k-points, bands at 4 k-points): 5 s on 16 vCPUs (AMD EPYC).", "Our DFT code, r²SCAN DFPT Γ-point phonons, permittivity and Born charges with their ground state (28 atoms, 24 k-points, further k-points of its own for the field's response): 48 s on 16 vCPUs (AMD EPYC).", "pydefect, finite-size charge corrections, 13 runs: 2 to 8 s each on 4 vCPUs (AMD EPYC), summing to 51 s.", "Its runs, timed or not, include those on the perfect crystal, and the semilocal search for the defect's structures."]}}